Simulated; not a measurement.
{"conductor": "NiAl (CsCl type)", "grain_boundary": "asymmetric 52.2° boundary (3 -4 0)/(2 -11 10) (Σ75)", "guest": "F", "series": ["3.25 guests per nm² at the asymmetric 52.2° boundary (3 -4 0)/(2 -11 10) (Σ75) of NiAl (CsCl type)"], "method_of_the_energies": "Plane-wave PAW DFT in our DFT code, at 0 K, without vibrations or spin–orbit coupling. The periodic cell has 326 atoms, and two boundaries about 16 Å apart, which an inversion makes alike. r²SCAN relaxed its atoms (to 0.015 eV/Å, on a coarser mesh, and without the program's test for saddles) and its third vector. The energies are single points on a mesh of 18 k-points in the whole zone, in a single layer along the normal, with a Gaussian smearing of 0.15 eV extrapolated to none, and with the search for lower electronic states on. Those in PBEsol and RPBE are on r²SCAN's structures, scaled evenly to each method's own bulk volume. The plane waves fade out smoothly around 570 eV in r²SCAN, 510 eV in PBEsol and 510 eV in RPBE. The segregation energy is the mean cost of moving a guest to the boundary from the perfect crystal, so a negative one favours the boundary. In the perfect crystal the guest is taken as an added atom, and has the lowest of 2 forms that r²SCAN relaxed, in holes that a learned potential proposed. That cell is fixed, and has 144 sites and 84 k-points. Any of the host's formula units that are gained or lost count at the bulk's energy. The clean boundary has the same cutoffs and k-points.", "method_of_the_resistance": "Landauer transmission at zero bias between two semi-infinite perfect crystals, from plane-wave PAW DFT in our DFT code, in r²SCAN, PBEsol and LAK (the meta-GGA of Lebeda, Aschebrock and Kümmel), all on one structure. The junction's potential comes from a slab of 478 atoms, with about 15 Å or more of each crystal, k-points that span 38 Å or more, a Gaussian smearing of 0.1 eV and no search for lower electronic states. Each crystal's potential comes from a bulk run of its own. The plane waves fade out smoothly around 570 eV in r²SCAN, 510 eV in PBEsol and 570 eV in LAK. The conductance per area, G, is averaged over the electrons' energies at 300 K, with the atoms at rest, and is summed over 50 inequivalent k-points in r²SCAN, on a fixed mesh of 12×8. With G₁ and G₂ the perfect crystals' ballistic conductances, the specific resistance is 1/G − (1/G₁ + 1/G₂)/2, a formula that takes the arriving electrons' directions to be randomised. 1 fΩ m² is 10⁻¹⁵ Ω m². The junction is one boundary of the periodic cell, cut midway to the next on each side, and not relaxed again. The program's second, refined self-consistent run was left out.", "structure_found_by": "The clean boundary is the lowest that r²SCAN relaxed after a search on learned potentials. Each of its repeats was given 4 guests. 4 independent searches, and one more from their best, made 5,302 trials on the learned PET-MAD-XS, many with annealing, that varied the guests' places and the host's atoms. The learned PET-MAD ranked the best, and another learned potential annealed the lowest again. r²SCAN relaxed 23 candidates, and this is the lowest that ended soundly, as the relaxation's mesh ranked them. No larger repeat was tried, and the search kept the boundary to a layer about 10 Å thick. The host could rebuild, so the added resistance includes any change of the host's own form, and the segregation energy any gain that the clean boundary's search had missed.", "tests": "For three lone O and C atoms at such boundaries in Ru and Cu, finer meshes at the boundary changed the segregation energy by at most 0.025 eV (2.5%). A finer sum over k-points, with 15 Å of each crystal in place of 11, changed the added resistance by at most 3% of itself. Thicker grains weren't tested with a guest. Without one, grains about 1.7 times as thick changed the resistance by 7% in MoSi2, by 4% in Cu and by under 2% in seven other conductors. On 15 ordered grain boundaries in 11 conductors, 25 Å of each crystal in the slab changed the resistance by at most 0.5%. As a second code, SIESTA with TBtrans repeated 21 of our smaller general boundaries and faults in PBEsol, on the same structures and by the same formula. Of those, 9 had guests, and all were drawn at random. Our DFT code's whole resistance differed from SIESTA's by a median 0.9%, and by at most 19%.", "lab_check": "We found no usable measurement of what a known amount of an impurity adds to a boundary's resistance. On elemental metals' clean boundaries this method missed its lab check, as in earlier studies, since real polycrystals resisted up to several times as much. These energies haven't been compared with measurements.", "geometry": {"chosen": "At random, from the boundaries with unlike planes on the two sides that fit a small periodic cell, are turned by over 15° and lie over 10° from a symmetric one, leaving out those near Σ3 to Σ11. It stands for a general boundary, but isn't a draw from a real film's.", "lower grain": {"plane": "(3 -4 0)", "along_x": "[0 0 -1]"}, "upper grain": {"plane": "(2 -11 10)", "along_x": "[-1 -2 -2]"}, "disorientation_deg": 52.2, "that_smallest_equivalent_rotation's_axis_from_the_boundary's_normal_deg": 90, "sigma": 75, "largest_strain_of_either_grain_in_the_plane_percent": 0.0, "r²SCAN_lattice_constants_A": [2.864, 2.864, 2.864]}, "doubts": ["Some of these results are doubtful; see the notes after them."], "guests_per_nm2": 3.25, "resistance": {"r²SCAN": {"specific_resistance_fOhm_m2": 0.951, "conductance_per_fOhm_m2": 0.5204, "perfect_crystal's_ballistic_conductance_per_fOhm_m2": {"lower grain": 1.03, "upper grain": 1.04}, "percent_of_channels_reflected": {"lower grain": 49.3, "upper grain": 49.7}, "percent_that_must_reflect_for_want_of_a_channel_at_the_same_wavevector_of_this_cell": {"lower grain": 4.0, "upper grain": 4.0}, "change_in_the_resistance_on_every_other_k_point_percent": 1.5}, "PBEsol": {"specific_resistance_fOhm_m2": 0.903, "conductance_per_fOhm_m2": 0.5346, "perfect_crystal's_ballistic_conductance_per_fOhm_m2": {"lower grain": 1.03, "upper grain": 1.04}, "percent_of_channels_reflected": {"lower grain": 48.1, "upper grain": 48.5}, "percent_that_must_reflect_for_want_of_a_channel_at_the_same_wavevector_of_this_cell": {"lower grain": 3.0, "upper grain": 4.0}, "change_in_the_resistance_on_every_other_k_point_percent": 1.3}, "LAK": {"specific_resistance_fOhm_m2": 1.01, "conductance_per_fOhm_m2": 0.5039, "perfect_crystal's_ballistic_conductance_per_fOhm_m2": {"lower grain": 1.02, "upper grain": 1.04}, "percent_of_channels_reflected": {"lower grain": 50.8, "upper grain": 51.3}, "percent_that_must_reflect_for_want_of_a_channel_at_the_same_wavevector_of_this_cell": {"lower grain": 4.0, "upper grain": 5.0}, "change_in_the_resistance_on_every_other_k_point_percent": 1.7}}, "its_range_across_methods_as_percent_of_their_mean": 11.5, "resistivity_that_one_such_boundary_across_a_line_every_10_nm_would_add_uOhm_cm": {"r²SCAN": 9.51, "PBEsol": 9.03, "LAK": 10.1}, "the_clean_boundary": {"r²SCAN_energy_J_m2": 1.31, "specific_resistance_fOhm_m2": {"r²SCAN": 0.723, "PBEsol": 0.689, "LAK": 0.778}}, "added_resistance": {"fOhm_m2": {"r²SCAN": 0.229, "PBEsol": 0.215, "LAK": 0.235}, "as_percent_of_the_clean": {"r²SCAN": 31.6, "PBEsol": 31.2, "LAK": 30.3}, "agreement": "Every method has the resistance rise.", "fOhm_m2_on_every_other_k_point": {"r²SCAN": 0.239, "PBEsol": 0.224, "LAK": 0.247}}, "the_boundary": {"about": "In r²SCAN, against the perfect crystal with as many atoms. An atom is disturbed if its dozen or so nearest neighbours lie, as a root mean square, over 0.25 Å from their places on either side, where one of the wrong element counts as missing. Those counts, the distances and the holes are of the host's atoms alone. A guest's neighbours reach to 1.25 times its shortest bond to another element, allowing for the atoms' sizes.", "guests": [{"height_over_the_boundary's_plane_A": -0.5, "neighbours_A": [["Al", 1.84], ["Al", 1.86]], "Voronoi_volume_A3": 12.5}, {"height_over_the_boundary's_plane_A": 0.0, "neighbours_A": [["Al", 1.88], ["Al", 1.89]], "Voronoi_volume_A3": 14.2}, {"height_over_the_boundary's_plane_A": 0.8, "neighbours_A": [["Al", 1.76], ["Al", 1.86]], "Voronoi_volume_A3": 12.8}, {"height_over_the_boundary's_plane_A": 1.9, "neighbours_A": [["Al", 1.83], ["Al", 1.83]], "Voronoi_volume_A3": 13.1}], "the_guest_in_the_bulk": {"sort": "an added atom", "neighbours_A": [["Al", 1.78], ["Al", 1.78], ["Ni", 2.11], ["Ni", 2.11]], "Voronoi_volume_A3": 9.3}, "host's_atoms_gained_by_each_repeat": 4, "with_the_guests": {"repeat's_area_A2": 123.0, "excess_volume_A3_per_A2": 0.7, "disturbed_atoms_per_nm2": 52.0, "thickness_of_their_layer_A": 8.7, "change_in_pairs_within_2.67_A_per_nm2": {"Al–Al": 1.6, "Al–Ni": -39.8, "Ni–Ni": 24.4}, "shortest_distances_A": {"Al–Al": {"here": 2.52, "in_the_bulk": 2.86}, "Al–Ni": {"here": 2.26, "in_the_bulk": 2.48}, "Ni–Ni": {"here": 2.35, "in_the_bulk": 2.86}}, "roomiest_hole's_distance_to_its_atoms_A": {"here": 2.66, "in_the_bulk": 1.6}}, "clean": {"repeat's_area_A2": 123.0, "excess_volume_A3_per_A2": 0.29, "disturbed_atoms_per_nm2": 44.7, "thickness_of_their_layer_A": 6.8, "change_in_pairs_within_2.67_A_per_nm2": {"Al–Al": 7.3, "Al–Ni": -33.3, "Ni–Ni": 17.1}, "shortest_distances_A": {"Al–Al": {"here": 2.61, "in_the_bulk": 2.86}, "Al–Ni": {"here": 2.27, "in_the_bulk": 2.48}, "Ni–Ni": {"here": 2.38, "in_the_bulk": 2.86}}, "roomiest_hole's_distance_to_its_atoms_A": {"here": 2.08, "in_the_bulk": 1.6}}}, "structure": {"repeat_in_the_plane_A": [[8.5913, 0.0, 0.0], [-2.8638, 14.3188, 0.0]], "lower_crystal": {"fills_the_heights_below_A": -0.143, "vectors_A": [[-2.8638, 0.0, 0.0], [0.0, -14.3188, 0.0], [0.0, -4.0093, 0.5728]], "atoms_A": [["Ni", 1.432, 12.314, 0.286], ["Al", 0.0, 14.319, 0.0]]}, "atoms_between_A": [["Al", 5.748, -0.001, -0.001], ["Al", 0.0, 0.0, 0.0], ["Al", 2.843, 0.001, 0.001], ["Ni", 1.441, 12.327, 0.384], ["Ni", 4.315, 12.315, 0.387], ["Ni", -1.423, 12.31, 0.406], ["Al", 2.874, 10.319, 0.606], ["Al", 0.02, 10.313, 0.614], ["Al", 5.743, 10.308, 0.614], ["Ni", -1.412, 8.297, 0.83], ["Ni", 1.441, 8.302, 0.833], ["Ni", 4.289, 8.299, 0.849], ["Al", 0.012, 6.3, 1.145], ["Al", 5.721, 6.299, 1.155], ["Al", 2.842, 6.291, 1.163], ["Ni", 7.141, 4.288, 1.388], ["Ni", 1.424, 4.274, 1.396], ["Ni", 4.27, 4.267, 1.418], ["Al", 5.713, 2.267, 1.62], ["Al", -0.025, 2.278, 1.623], ["Al", 2.843, 2.275, 1.648], ["Ni", 4.303, 0.273, 1.989], ["Ni", 1.383, 0.293, 2.012], ["Ni", 7.184, 0.267, 2.049], ["Al", 2.877, 12.61, 2.371], ["Al", 0.007, 12.603, 2.391], ["Al", 5.759, 12.603, 2.399], ["Ni", 1.454, 10.608, 2.626], ["Ni", 4.325, 10.607, 2.63], ["Ni", -1.407, 10.592, 2.632], ["Al", 5.721, 8.582, 2.815], ["Al", 2.899, 8.58, 2.819], ["Al", 0.025, 8.587, 2.859], ["Ni", 7.211, 6.59, 3.152], ["Ni", 4.26, 6.562, 3.159], ["Ni", 1.39, 6.575, 3.251], ["Al", -0.046, 4.58, 3.364], ["Al", 5.726, 4.579, 3.372], ["Al", 2.827, 4.58, 3.431], ["Ni", 7.117, 2.586, 3.582], ["Ni", 1.346, 2.569, 3.63], ["Ni", 4.304, 2.567, 3.63], ["Al", 2.798, 0.59, 3.91], ["Al", 5.766, 0.564, 4.0], ["Al", -0.048, 0.54, 4.113], ["Ni", 4.328, 12.846, 4.421], ["Ni", 1.453, 12.918, 4.427], ["Ni", -1.363, 12.92, 4.505], ["Al", 2.883, 10.917, 4.613], ["Al", 5.821, 10.896, 4.655], ["Al", 0.056, 10.841, 4.672], ["Ni", 1.588, 8.832, 4.735], ["Ni", -1.506, 8.84, 4.735], ["Ni", 4.326, 8.9, 4.886], ["Al", 5.73, 6.883, 5.024], ["Al", 2.876, 6.823, 5.18], ["Ni", 1.221, 4.781, 5.362], ["Ni", 4.433, 4.86, 5.364], ["Ni", 7.104, 4.873, 5.411], ["Al", -0.043, 6.904, 5.422], ["Al", -0.182, 2.783, 5.588], ["Al", 2.822, 3.015, 5.596], ["Al", 5.672, 2.796, 5.675], ["Ni", 4.164, 0.886, 5.72], ["Ni", 1.494, 0.887, 5.961], ["Al", 3.002, 13.378, 6.48], ["Ni", 0.098, 9.102, 6.536], ["Ni", 4.347, 11.067, 6.545], ["Al", 5.809, 13.119, 6.551], ["Al", 0.159, 13.304, 6.615], ["Ni", 1.526, 11.282, 6.644], ["Ni", -1.216, 11.284, 6.699], ["Al", 2.718, 9.269, 6.787], ["Al", 6.035, 9.132, 6.917], ["F", 2.958, 6.601, 7.0], ["Ni", 7.795, 0.91, 7.149], ["Ni", 1.021, 2.916, 7.5], ["Al", 6.01, 5.521, 7.504], ["F", 5.719, 7.387, 7.547], ["Ni", 7.031, 3.262, 7.577], ["Al", 2.307, 4.966, 7.61], ["Ni", -0.115, 5.248, 7.613], ["Ni", 5.494, 1.339, 7.631], ["Al", 3.049, 1.624, 7.683], ["Ni", 4.421, 3.723, 7.734], ["Al", 0.399, 7.451, 8.148], ["F", 2.912, 8.537, 8.378], ["Al", -0.18, 10.081, 8.579], ["Ni", 5.859, 10.78, 8.692], ["Al", 3.489, 11.379, 8.718], ["Al", -1.199, 12.666, 8.908], ["Ni", 1.167, 12.122, 8.92], ["Ni", 5.032, 13.378, 8.996], ["Al", 0.826, 1.029, 9.1], ["Al", 2.704, 13.993, 9.236], ["F", 4.198, 6.841, 9.409], ["Ni", 3.217, 0.228, 9.455], ["Ni", 7.072, 1.674, 9.485], ["Al", -0.026, 3.674, 9.561], ["Ni", 2.417, 3.091, 9.589], ["Al", 4.717, 2.305, 9.655], ["Ni", 6.178, 4.264, 9.707], ["Al", 3.875, 5.084, 9.818], ["Ni", 1.346, 5.729, 9.878], ["Al", -1.083, 6.26, 10.004], ["Al", 2.769, 7.778, 10.074], ["Ni", 0.235, 8.344, 10.363], ["Al", 6.445, 9.086, 10.369], ["Al", 1.714, 10.406, 10.628], ["Ni", 4.141, 9.891, 10.674], ["Ni", -0.671, 11.057, 10.744], ["Al", 5.579, 11.802, 10.856], ["Ni", 3.204, 12.386, 10.973], ["Ni", -1.568, 13.795, 11.092], ["Al", 0.801, 13.002, 11.153], ["Al", 7.51, 0.084, 11.247], ["Ni", 0.366, 2.073, 11.419], ["Ni", 5.11, 0.687, 11.423], ["Al", 2.737, 1.461, 11.446], ["Al", 6.575, 2.726, 11.622], ["Ni", 4.167, 3.49, 11.696], ["Al", 1.788, 4.096, 11.734], ["Ni", -0.575, 4.711, 11.791], ["Al", 5.641, 5.425, 11.911], ["Ni", 3.185, 6.061, 12.077], ["Al", 0.836, 6.728, 12.103], ["Ni", 7.043, 7.436, 12.17], ["Al", 4.661, 8.092, 12.28], ["Ni", 2.3, 8.724, 12.298], ["Al", -0.131, 9.431, 12.534], ["Ni", 6.078, 10.122, 12.644], ["Al", 3.674, 10.782, 12.802], ["Ni", 1.294, 11.416, 12.882], ["Al", -1.105, 12.129, 12.943], ["Ni", 5.108, 12.795, 13.057], ["Al", 2.717, 13.428, 13.191], ["Ni", 0.321, 14.152, 13.264], ["Al", 0.8, 0.487, 13.315], ["Ni", 6.987, 1.116, 13.453], ["Al", 4.626, 1.824, 13.536], ["Ni", 2.234, 2.489, 13.609], ["Al", -0.138, 3.127, 13.67], ["Ni", 6.078, 3.809, 13.767], ["Al", 3.694, 4.473, 13.883], ["Ni", 1.315, 5.125, 13.943], ["Al", -1.072, 5.793, 14.023], ["Ni", 5.144, 6.478, 14.087], ["Al", 2.746, 7.141, 14.215], ["Ni", 0.359, 7.779, 14.299], ["Al", 6.571, 8.464, 14.42], ["Ni", 4.193, 9.123, 14.534], ["Al", 1.792, 9.779, 14.608], ["Ni", -0.607, 10.48, 14.726], ["Al", 5.597, 11.152, 14.847], ["Ni", 3.191, 11.819, 14.976], ["Al", 0.802, 12.507, 15.042], ["Ni", -1.59, 13.183, 15.124], ["Al", 4.62, 13.838, 15.258], ["Ni", 5.092, 0.2, 15.361], ["Al", 2.702, 0.871, 15.443], ["Ni", 0.321, 1.529, 15.515], ["Al", 6.536, 2.196, 15.624], ["Ni", 4.15, 2.858, 15.717], ["Al", 1.762, 3.514, 15.807], ["Ni", -0.612, 4.184, 15.881]], "upper_crystal": {"fills_the_heights_above_A": 15.929, "vectors_A": [[-8.5913, 0.0, 0.0], [2.8638, -14.3188, 0.0], [3.8184, 1.3364, 0.1909]], "atoms_A": [["Ni", -0.612, 4.184, 15.881], ["Al", -2.999, 4.852, 15.976]]}}, "notes_on_the_results": {"doubts": ["The host has changed its form, which the added resistance includes. With the guests taken out again, r²SCAN relaxes it to 2.89 eV a repeat above the clean form, where it has 0.775 fΩ m² against the clean form's 0.723.", "The segregation energy counts from the guest as an added atom in the bulk. ", "Fewer than two of the independent searches ended on a form that r²SCAN puts within 0.03 J/m² of this one, so a lower one may well exist.", "In r²SCAN, PBEsol and LAK: a crystal's potential in the slab strays from its bulk's by over 0.15 eV somewhere, so the slab may be too short."]}, "run_times": ["search for the boundary's low forms, on the learned potentials PET-MAD-XS and PET-MAD, 5 runs: 7,998 to 8,070 s each on 32 vCPUs (AMD EPYC, Intel Xeon).", "anneals by molecular dynamics, and relaxations with a learned potential, and not DFT, 3 runs (318 to 326 atoms): 629 to 675 s each on one shared H100.", "r²SCAN relaxation of a form of the boundary, in our DFT code, 23 runs (318 to 326 atoms): 269 to 1,368 s each on 16 vCPUs (AMD EPYC, AMD EPYC 9755, Intel Xeon, Intel Xeon 6975P-C).", "r²SCAN single points of the grains' perfect crystals, in our DFT code, 2 runs (2 atoms): 7 to 22 s each on one H100.", "r²SCAN relaxation of the clean boundary, in our DFT code (310 atoms): 372 s on 16 vCPUs (Intel Xeon).", "relaxations of the guest in the perfect crystal's holes, on the learned potential PET-MAD (145 atoms): 132 s on 32 vCPUs (AMD EPYC).", "r²SCAN relaxation of the guest in the perfect crystal, in our DFT code, 2 runs (145 atoms): 295 to 316 s each on 16 vCPUs (AMD EPYC, Intel Xeon 6975P-C).", "r²SCAN single point of the perfect supercell, in our DFT code (144 atoms): 71 s on 16 vCPUs (Intel Xeon 6975P-C).", "r²SCAN single point of the guest in the perfect crystal, in our DFT code (145 atoms): 77 s on one H100.", "r²SCAN single point of the perfect supercell, in our DFT code (144 atoms): 68 s on one H100.", "PBEsol relaxation of the bulk, in our DFT code (2 atoms): 6 s on 16 vCPUs (AMD EPYC).", "PBEsol single point of the guest in the perfect crystal, in our DFT code (145 atoms): 42 s on one H100.", "PBEsol single point of the perfect supercell, in our DFT code (144 atoms): 54 s on one H200.", "RPBE relaxation of the bulk, in our DFT code (2 atoms): 6 s on 16 vCPUs (AMD EPYC).", "RPBE single point of the guest in the perfect crystal, in our DFT code (145 atoms): 48 s on one H100.", "RPBE single point of the perfect supercell, in our DFT code (144 atoms): 29 s on one H200.", "r²SCAN single point of the bicrystal with its guests, in our DFT code (326 atoms): 97 s on one H100.", "PBEsol single point of the bicrystal with its guests, in our DFT code (326 atoms): 41 s on one H100.", "PBEsol single points of the grains' perfect crystals, in our DFT code (2 atoms): 18 s on one H200.", "RPBE single point of the bicrystal with its guests, in our DFT code (326 atoms): 43 s on one H100.", "RPBE single points of the grains' perfect crystals, in our DFT code (2 atoms): 11 s on one H200.", "r²SCAN single point of the bicrystal, in our DFT code (310 atoms): 95 s on one H100.", "PBEsol single point of the bicrystal, in our DFT code (310 atoms): 45 s on one H100.", "RPBE single point of the bicrystal, in our DFT code (310 atoms): 42 s on one H100.", "r²SCAN transmission in our DFT code, 3 runs (470 to 478 atoms): 751 to 828 s each on one H100.", "PBEsol transmission in our DFT code, 2 runs (470 to 478 atoms): 296 to 297 s each on one H100.", "LAK transmission in our DFT code, 2 runs (470 to 478 atoms): 791 to 792 s each on one H100.", "r²SCAN relaxation of the boundary with its guests taken out again, in our DFT code (318 atoms): 24 s on one H100."]}